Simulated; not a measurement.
{"formula": "CaPd3", "space_group": "Pm-3m", "property": "plasma frequency and Fermi velocity", "method": {"name": "r²SCAN", "program": "The DFT code and BoltzTraP2 26.3.1", "known_error": "In our tests on 28 metals, its plasma frequencies missed the measured ones by 13% in the median and were mostly too high, most of all in the magnets Fe and FeSn, at 1.7 and 2.6 times the measured."}, "notes": ["BoltzTraP2 interpolated the bands from 280 irreducible k-points. The sums over the Fermi surface are at 300 K, without spin–orbit coupling. The plasma frequency is Drude's, unscreened. All electrons are taken to have one mean free path λ, which isn't calculated. Correlations that make electrons heavier are left out."], "values": {"plasma_frequency_eV": 4.34, "rms_fermi_velocity_1e5_m_per_s": 4.17, "resistivity_times_mean_free_path_1e-16_ohm_m2": 13.6}, "structure": {"cell": {"a": 4.087}, "sites": [["Ca", "1a", 0, 0, 0], ["Pd", "3c", 0, 0.5, 0.5]], "relaxed_in": "r²SCAN", "starting_structure": "a calculated one from the Alexandria database"}, "ground_state": {"method": "r²SCAN", "program": "dft", "energy_above_hull_meV_per_atom": 49, "magnetic_order": "none"}, "notes_on_the_results": {"notes": ["On their own k-mesh, these sums have 0.71 states per eV and atom at the Fermi level.", "The remaining notes are on the crystal's structure and ground state.", "The crystal lies 49 meV per atom above another structure of this formula, one built by analogy with a form of CaNi₃, in space group R-3m."]}, "run_times": {"this_property": ["r²SCAN single point with band energies, 5 runs (4 atoms, 686 k-points): from 6 s (bands at 55 k-points) to 14 s (bands at 320 k-points) on 4 vCPUs (Intel Xeon), summing to 53 s.", "BoltzTraP2, band interpolation and Boltzmann transport, 3 runs (4 atoms, 5 bands): from 12 s (55 irreducible k-points) to 14 s (280 irreducible k-points) on 4 vCPUs (AMD EPYC), summing to 39 s.", "Together these used 6.1 vCPU-minutes."]}}